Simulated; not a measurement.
{"formula": "Rb2CdP2O7", "space_group": "P2_1/c", "property": "electric field gradients and quadrupole couplings", "method": {"name": "r²SCAN", "program": "dft", "known_error": "In our tests on 74 crystals, 83 quadrupole couplings of various elements lay typically 10% from the measured ones, and within 25% four times in five, though small ones can be far off."}, "notes": ["The gradients are for atoms at rest. Vzz is the tensor's principal value of largest size. A coupling is the size of eQVzz/h, for the isotope's tabulated quadrupole moment Q (Stone, IAEA, INDC(NDS)-0833, 2021). A site's number counts its element's sites in the structure's order.", "The remaining notes are on the crystal's structure and ground state.", "The gap in r²SCAN is typically 20 to 30% too narrow, by our tests."], "caution": "Some of these results are doubtful; see the notes after them.", "structure": {"cell": {"a": 5.391, "b": 9.946, "c": 15.614, "beta": 92.59}, "sites": [["Rb", "4e", 0.2152, 0.1553, 0.0749], ["Rb", "4e", 0.2373, 0.0204, 0.389], ["Cd", "4e", 0.2397, 0.1142, 0.8126], ["P", "4e", 0.2607, 0.7249, 0.2733], ["P", "4e", 0.2549, 0.7451, 0.5873], ["O", "4e", 0.016, 0.7037, 0.7876], ["O", "4e", 0.0893, 0.6232, 0.6001], ["O", "4e", 0.162, 0.659, 0.0189], ["O", "4e", 0.2439, 0.6646, 0.1764], ["O", "4e", 0.294, 0.6017, 0.3303], ["O", "4e", 0.4798, 0.6795, 0.782], ["O", "4e", 0.4712, 0.2082, 0.9188]], "relaxed_in": "r²SCAN", "starting_structure": "a calculated one from the Materials Project"}, "values": {"sites": {"Rb1": {"Vzz_1e21_V_per_m2": 1.89, "asymmetry": 0.98, "isotope": "87Rb", "quadrupole_coupling_size_MHz": 6.1, "highest_NQR_line_MHz": 3.5}, "Rb2": {"Vzz_1e21_V_per_m2": 4.82, "asymmetry": 0.53, "Vzz_axis": "at 61° to its shortest bond (to O)", "isotope": "87Rb", "quadrupole_coupling_size_MHz": 15.6, "highest_NQR_line_MHz": 8.14}, "Cd": {"Vzz_1e21_V_per_m2": 5.02, "asymmetry": 0.18}, "P1": {"Vzz_1e21_V_per_m2": 5.71, "asymmetry": 0.05}, "P2": {"Vzz_1e21_V_per_m2": 7.32, "asymmetry": 0.28}, "O1": {"Vzz_1e21_V_per_m2": 8.57, "asymmetry": 0.41, "isotope": "17O", "quadrupole_coupling_size_MHz": 5.3, "highest_NQR_line_MHz": 1.54}, "O2": {"Vzz_1e21_V_per_m2": 8.51, "asymmetry": 0.4, "isotope": "17O", "quadrupole_coupling_size_MHz": 5.27, "highest_NQR_line_MHz": 1.53}, "O3": {"Vzz_1e21_V_per_m2": 7.64, "asymmetry": 0.13, "isotope": "17O", "quadrupole_coupling_size_MHz": 4.73, "highest_NQR_line_MHz": 1.41}, "O4": {"Vzz_1e21_V_per_m2": 11.7, "asymmetry": 0.57, "isotope": "17O", "quadrupole_coupling_size_MHz": 7.24, "highest_NQR_line_MHz": 2.06}, "O5": {"Vzz_1e21_V_per_m2": 9.22, "asymmetry": 0.35, "isotope": "17O", "quadrupole_coupling_size_MHz": 5.71, "highest_NQR_line_MHz": 1.67}, "O6": {"Vzz_1e21_V_per_m2": 8.64, "asymmetry": 0.46, "isotope": "17O", "quadrupole_coupling_size_MHz": 5.35, "highest_NQR_line_MHz": 1.55}, "O7": {"Vzz_1e21_V_per_m2": 8.53, "asymmetry": 0.31, "isotope": "17O", "quadrupole_coupling_size_MHz": 5.28, "highest_NQR_line_MHz": 1.56}}}, "ground_state": {"method": "r²SCAN", "program": "dft", "energy_above_hull_meV_per_atom": 0, "magnetic_order": "none"}, "notes_on_the_results": {"notes": ["Where the asymmetry is near 1, Vzz's sign and axis say little."]}, "run_times": {"this_property": ["r²SCAN single point with electric field gradients (48 atoms, 48 k-points): 25 s on 16 vCPUs (AMD EPYC)."]}}